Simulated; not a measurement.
{"material": "amorphous SiO₂/largely crystalline HfO₂ with an oxide layer of 75% Sc and 25% C", "family": "dipole layers between amorphous silica and largely crystalline hafnia", "design": {"dopant": "Sc", "codopant": "C", "share": 25}, "added_cations_1e14_per_cm2": {"C": 1.81, "Sc": 5.44}, "method": "Learned potentials made this structure. NEP89 quenched the two films, and PET-MAD relaxed them, and then, with every mass set to 25 u, melted the middle of the stack at 5000 K, held it at 3200 K for 4.5 ps, cooled it to 1400 K in 9 ps and then to 100 K, and relaxed it. r²SCAN at 500 eV (PAW, Γ point, dipole correction) then relaxed it for up to 12 steps, towards 0.12 eV/Å. Atoms tagged 0 stayed where the potentials put them, and those tagged 2 moved as one body. The undoped stacks' and crystalline oxides' values were calculated beforehand in the DFT code, with the same PAW files. A threshold shift is the vacuum step of a blank, which is the same stack with a layer of HfO₂, less this stack's. In trials with C alone, no chain of bonds joined the silica to the hafnia in 12 of 16 cells. The shift of such a cell is that of two separate faces with the oxide between them, and not of a bonded gate stack. About half of the carbon was free CO₂.", "check_against_measurements": "This method missed its check: for six elements, differences between mean shifts were 0.32 V off, where 0.25 was allowed and predicting no change gives 0.44. That supports a large change's direction, and not its size. The other quantities are unchecked. No measured shift was compared for C. Measured with Sc alone, in other stacks: −0.05 V for a whole film of its oxide, with fixed charge taken out (Adachi et al., ECS Transactions 11(4), 157, 2007).", "limits": "There is no silicon channel, gate metal or fixed charge, and the layer was put at the interface by hand. The potentials have no explicit long-range electrostatics. PET-MAD's energies favour large dipoles more than r²SCAN's do, so it probably exaggerates differences between layers. The slab's free faces can set its gap. The melt's height is fixed by an assumed volume for each oxide, which the added thickness mostly repeats.", "note": "This is one small glass. Its step scatters from glass to glass by 0.6 to 1.2 V, depending on the layer, so only the mean of many is a prediction. A state's shares are as the DFT code divides it among the atoms, and another division would give other shares.", "zero_of_the_shifts": "The blank only adds HfO₂ to HfO₂, which should shift nothing, yet its vacuum step lies 0.26 ± 0.05 V from that of the stack with no layer, for an unknown cause. So the zero of these shifts is unsure by about that much, and those from the blank were mostly more negative than the measured ones. This layer's mean shift is negative from the blank and positive from the stack with no layer, so the calculation doesn't show which way it moves a threshold.", "threshold_shift_of_all_cells_V": {"mean": -0.112, "standard_error": 0.085, "cells": 128, "mean_from_the_stack_with_no_layer": 0.152}, "r2SCAN": {"vacuum_step_hafnia_less_silica_eV": 0.035, "slab_gap_eV": 3.073, "highest_filled_state_shares": {"O": 0.95, "Si": 0.0, "Hf": 0.04, "Sc": 0.0, "C": 0.0}, "lowest_empty_state_shares": {"O": 0.24, "Si": 0.02, "Hf": 0.0, "Sc": 0.72, "C": 0.02}, "threshold_shift_V": -1.051, "largest_force_left_eV_per_angstrom": 0.09, "dopants": {"C": {"effective_coordination_number": 2.92, "oxygen_bond_angstrom": 1.28, "share_of_its_oxygens_on_Si": 0.0, "share_of_its_oxygens_on_Hf": 0.83}, "Sc": {"effective_coordination_number": 4.24, "oxygen_bond_angstrom": 2.036, "share_of_its_oxygens_on_Si": 0.4, "share_of_its_oxygens_on_Hf": 0.6}}, "Si_O_Si_bridges": 42, "oxygens_on_one_Si": 12, "O_O_bonds": 0}, "structure_from_the_learned_potentials": {"cell_angstrom": [10.5, 10.5, 29.0], "elements": "O Si O O O Si Si Si Si O O Si O O O O Si O O O O O O Si O Si O O O O O Si O O O O Si O O Si O O Si O Si Si O O O Si Si Si Si O Si Si O Si O O O Si Si O O O O O O O O O O Hf O O O Hf Hf Hf O O O Hf O O O O Hf Hf Hf Hf O Hf Hf O O O O O Hf Hf O O O Hf Hf Hf O O O O O O O Hf O O O O O O O Hf O O Hf Hf Hf O O Hf O O O O Hf O O O O O O Hf Sc O Sc O Sc O O O O Sc O O O C O C Sc Sc O O O", "tags": "100111011111110000011000110101110111101010111000010100011101000001110001222211122121211111112122112221212221222211121112211212122111221122112212111111111111111111111", "positions_angstrom": [[7.654, 9.676, 11.69], [4.524, 10.298, 5.754], [1.972, 4.996, 6.3], [3.943, 0.33, 9.811], [2.087, 4.885, 10.626], [4.225, 1.564, 10.873], [3.104, 3.962, 6.87], [9.754, 6.347, 11.928], [8.694, 0.31, 11.228], [0.774, 8.422, 10.254], [8.393, 5.872, 12.699], [2.831, 5.556, 16.504], [3.244, 1.212, 12.152], [7.271, 3.895, 10.616], [4.598, 0.019, 7.392], [3.506, 0.895, 5.09], [0.924, 6.164, 6.765], [7.426, 4.479, 6.147], [9.435, 8.549, 8.464], [0.47, 5.554, 12.533], [1.773, 8.892, 12.557], [1.912, 10.171, 6.695], [0.801, 6.593, 8.334], [9.848, 1.529, 6.098], [9.76, 7.939, 12.372], [7.584, 4.915, 13.832], [3.828, 8.836, 5.53], [8.323, 1.771, 11.803], [4.62, 3.964, 6.203], [0.184, 4.748, 18.181], [4.456, 5.864, 10.24], [10.374, 7.492, 9.286], [3.237, 8.404, 8.048], [5.767, 1.75, 11.403], [6.434, 6.0, 14.272], [5.783, 7.381, 11.884], [2.622, 2.18, 13.348], [7.57, 10.186, 7.347], [6.961, 3.607, 13.098], [2.565, 8.672, 6.574], [1.735, 3.354, 12.73], [9.697, 3.078, 6.504], [7.033, 2.739, 11.714], [5.158, 8.515, 9.506], [5.532, 7.098, 10.265], [2.15, 1.126, 5.973], [9.974, 0.565, 7.411], [9.91, 5.659, 6.381], [6.497, 2.114, 6.734], [3.504, 4.593, 9.9], [7.138, 0.727, 6.163], [0.44, 8.992, 11.737], [8.919, 4.444, 6.853], [8.658, 4.427, 8.471], [4.135, 9.626, 8.676], [7.275, 4.801, 9.29], [8.674, 0.355, 9.618], [1.905, 4.875, 12.231], [6.092, 4.233, 8.349], [1.662, 1.204, 14.248], [2.488, 2.455, 6.869], [8.942, 10.105, 8.229], [6.124, 3.7, 6.806], [1.508, 7.546, 6.091], [8.492, 1.073, 5.318], [6.899, 6.37, 9.636], [10.216, 10.427, 11.676], [9.612, 6.433, 10.314], [3.309, 4.565, 8.335], [6.03, 0.002, 5.218], [0.724, 1.404, 5.241], [3.91, 3.07, 10.341], [3.624, 2.768, 22.092], [5.374, 3.884, 22.373], [0.128, 5.294, 21.891], [5.368, 5.255, 23.842], [8.892, 9.546, 20.312], [5.741, 2.744, 18.524], [6.859, 5.595, 19.416], [7.127, 1.301, 23.482], [7.125, 0.045, 21.9], [2.249, 6.644, 20.291], [1.873, 0.005, 23.854], [0.381, 0.762, 16.042], [7.122, 8.018, 22.083], [5.118, 9.354, 20.193], [3.511, 3.012, 18.728], [3.116, 5.632, 12.926], [0.313, 5.972, 19.82], [3.541, 7.987, 19.61], [1.454, 3.034, 18.326], [3.872, 2.18, 16.198], [3.613, 5.295, 21.891], [7.611, 8.172, 16.657], [8.878, 3.883, 22.376], [8.871, 5.258, 23.843], [2.063, 9.394, 20.289], [7.583, 3.893, 18.298], [8.88, 0.006, 23.852], [5.375, 0.006, 23.856], [5.372, 9.136, 22.383], [3.691, 4.971, 19.692], [3.621, 0.044, 21.899], [2.991, 6.044, 18.055], [0.127, 2.768, 22.094], [3.618, 6.546, 23.476], [1.875, 3.886, 22.379], [0.228, 9.933, 19.636], [0.126, 0.046, 21.895], [0.121, 8.02, 22.086], [5.378, 2.448, 23.902], [1.867, 7.698, 23.906], [7.861, 9.078, 14.452], [5.524, 3.957, 20.288], [5.652, 3.029, 16.427], [3.626, 1.299, 23.482], [5.232, 4.839, 18.128], [4.71, 1.039, 17.812], [7.02, 1.42, 19.232], [1.877, 2.448, 23.91], [5.372, 7.696, 23.904], [8.791, 5.903, 19.893], [3.848, 2.645, 14.258], [7.12, 6.549, 23.472], [9.493, 7.708, 16.34], [7.117, 5.294, 21.887], [6.974, 10.107, 19.793], [8.873, 9.136, 22.379], [0.127, 1.297, 23.483], [9.41, 0.255, 14.464], [2.535, 3.919, 16.507], [0.818, 8.068, 16.937], [7.129, 2.769, 22.089], [8.868, 7.698, 23.903], [7.3, 8.821, 18.382], [5.087, 6.634, 19.873], [1.87, 9.136, 22.38], [3.62, 8.019, 22.092], [2.169, 1.317, 16.992], [1.718, 4.142, 20.133], [1.871, 5.256, 23.853], [8.876, 2.449, 23.909], [4.245, 0.014, 15.25], [0.12, 6.55, 23.476], [7.528, 8.108, 12.693], [4.209, 5.799, 15.622], [9.105, 4.121, 17.08], [1.177, 1.285, 19.35], [6.013, 5.036, 16.344], [4.238, 8.556, 14.3], [0.063, 10.071, 17.612], [1.661, 6.517, 15.95], [10.282, 2.49, 16.914], [2.507, 9.823, 14.049], [7.16, 6.352, 17.368], [2.933, 8.976, 17.959], [0.306, 7.828, 18.913], [8.477, 10.112, 15.027], [1.293, 9.428, 15.478], [4.762, 9.332, 15.258], [4.55, 6.569, 13.725], [3.068, 0.362, 18.707], [8.143, 10.333, 16.221], [5.633, 8.884, 16.011], [8.242, 4.522, 15.244]]}, "structure_after_r2SCAN": {"cell_angstrom": [10.5, 10.5, 29.0], "elements": "O Si O O O Si Si Si Si O O Si O O O O Si O O O O O O Si O Si O O O O O Si O O O O Si O O Si O O Si O Si Si O O O Si Si Si Si O Si Si O Si O O O Si Si O O O O O O O O O O Hf O O O Hf Hf Hf O O O Hf O O O O Hf Hf Hf Hf O Hf Hf O O O O O Hf Hf O O O Hf Hf Hf O O O O O O O Hf O O O O O O O Hf O O Hf Hf Hf O O Hf O O O O Hf O O O O O O Hf Sc O Sc O Sc O O O O Sc O O O C O C Sc Sc O O O", "tags": "100111011111110000011000110101110111101010111000010100011101000001110001222211122121211111112122112221212221222211121112211212122111221122112212111111111111111111111", "positions_angstrom": [[7.715, 9.732, 11.761], [4.524, 10.298, 5.754], [1.972, 4.996, 6.3], [3.983, 0.348, 9.802], [2.146, 4.899, 10.646], [4.272, 1.593, 10.86], [3.104, 3.962, 6.87], [9.818, 6.404, 11.934], [8.725, 0.353, 11.206], [0.83, 8.416, 10.239], [8.468, 5.915, 12.707], [2.921, 5.536, 16.504], [3.265, 1.269, 12.112], [7.265, 3.938, 10.625], [4.598, 0.019, 7.392], [3.506, 0.895, 5.09], [0.924, 6.164, 6.765], [7.426, 4.479, 6.147], [9.435, 8.549, 8.464], [0.552, 5.642, 12.532], [1.81, 9.004, 12.544], [1.912, 10.171, 6.695], [0.801, 6.593, 8.334], [9.848, 1.529, 6.098], [9.811, 8.005, 12.342], [7.656, 4.972, 13.847], [3.828, 8.836, 5.53], [8.374, 1.827, 11.769], [4.62, 3.964, 6.203], [0.306, 4.765, 18.215], [4.503, 5.884, 10.214], [10.395, 7.507, 9.292], [3.237, 8.404, 8.048], [5.807, 1.782, 11.424], [6.528, 6.081, 14.271], [5.865, 7.408, 11.852], [2.718, 2.237, 13.34], [7.57, 10.186, 7.347], [7.038, 3.657, 13.114], [2.565, 8.672, 6.574], [1.782, 3.41, 12.777], [9.697, 3.078, 6.504], [7.069, 2.781, 11.732], [5.176, 8.528, 9.484], [5.576, 7.12, 10.255], [2.15, 1.126, 5.973], [9.974, 0.565, 7.411], [9.91, 5.659, 6.381], [6.497, 2.114, 6.734], [3.548, 4.613, 9.898], [7.138, 0.727, 6.163], [0.49, 9.054, 11.702], [8.919, 4.444, 6.853], [8.658, 4.427, 8.471], [4.135, 9.626, 8.676], [7.276, 4.814, 9.286], [8.606, 0.361, 9.596], [1.973, 4.924, 12.255], [6.092, 4.233, 8.349], [1.853, 1.258, 14.323], [2.488, 2.455, 6.869], [8.942, 10.105, 8.229], [6.124, 3.7, 6.806], [1.508, 7.546, 6.091], [8.492, 1.073, 5.318], [6.927, 6.392, 9.588], [10.278, 10.48, 11.516], [9.632, 6.46, 10.322], [3.309, 4.565, 8.335], [6.03, 0.002, 5.218], [0.724, 1.404, 5.241], [3.984, 3.095, 10.311], [3.786, 2.932, 22.164], [5.536, 4.049, 22.445], [0.289, 5.459, 21.963], [5.529, 5.42, 23.914], [9.027, 9.672, 20.374], [5.768, 2.842, 18.518], [6.979, 5.65, 19.482], [7.289, 1.466, 23.555], [7.287, 0.209, 21.973], [2.436, 6.748, 20.32], [2.035, 0.17, 23.927], [0.471, 0.755, 16.101], [7.284, 8.183, 22.156], [5.327, 9.48, 20.271], [3.624, 3.087, 18.849], [3.192, 5.684, 12.929], [0.476, 6.002, 19.874], [3.738, 8.135, 19.77], [1.6, 3.098, 18.374], [3.969, 2.195, 16.096], [3.774, 5.46, 21.964], [7.831, 8.306, 16.699], [9.04, 4.048, 22.448], [9.033, 5.422, 23.915], [2.225, 9.529, 20.348], [7.611, 4.042, 18.135], [9.042, 0.17, 23.925], [5.537, 0.171, 23.928], [5.534, 9.301, 22.455], [3.805, 5.084, 19.746], [3.783, 0.208, 21.971], [2.961, 5.95, 18.072], [0.289, 2.933, 22.166], [3.78, 6.711, 23.549], [2.037, 4.05, 22.452], [0.375, 10.004, 19.722], [0.288, 0.21, 21.967], [0.282, 8.184, 22.159], [5.54, 2.613, 23.975], [2.029, 7.863, 23.978], [8.127, 9.075, 14.478], [5.691, 4.086, 20.327], [5.67, 3.136, 16.419], [3.788, 1.463, 23.555], [5.305, 4.941, 18.172], [4.79, 1.126, 17.777], [7.073, 1.625, 19.355], [2.039, 2.612, 23.982], [5.534, 7.86, 23.977], [8.946, 5.817, 19.923], [3.994, 2.737, 14.157], [7.281, 6.713, 23.544], [9.691, 7.716, 16.484], [7.279, 5.459, 21.959], [7.132, 10.298, 19.858], [9.034, 9.301, 22.451], [0.288, 1.462, 23.555], [9.749, 0.165, 14.176], [2.65, 3.9, 16.468], [1.038, 8.071, 17.043], [7.29, 2.934, 22.161], [9.03, 7.863, 23.976], [7.534, 9.259, 18.268], [5.224, 6.74, 19.893], [2.032, 9.301, 22.452], [3.782, 8.184, 22.165], [2.286, 1.375, 17.013], [1.835, 4.255, 20.199], [2.033, 5.421, 23.926], [9.038, 2.613, 23.982], [4.387, 0.098, 15.176], [0.282, 6.715, 23.549], [7.582, 8.131, 12.72], [4.334, 5.818, 15.682], [9.27, 4.16, 17.081], [1.277, 1.383, 19.384], [6.189, 5.129, 16.453], [4.352, 8.588, 14.343], [0.348, 10.084, 17.712], [1.802, 6.537, 15.912], [10.39, 2.509, 16.916], [2.594, 9.844, 14.08], [7.198, 6.595, 17.485], [3.122, 8.977, 18.03], [0.455, 7.868, 19.01], [8.887, 10.081, 14.872], [1.441, 9.438, 15.54], [4.934, 9.427, 15.207], [4.605, 6.577, 13.83], [3.15, 0.421, 18.657], [8.776, 10.402, 16.107], [5.884, 9.059, 15.901], [8.336, 4.611, 15.253]]}, "run_times": ["melt and quench of 2 cells with the learned potential PET-MAD, 64 runs (165 atoms): 2,082 to 5,912 s each on 4 vCPUs (AMD EPYC, Intel Xeon).", "r²SCAN relaxation, 128 runs (165 atoms): 123 to 1,053 s each on 16 vCPUs (AMD EPYC, Intel Xeon).", "HSE06 single point, 4 runs (165 atoms): 531 to 640 s each on 16 vCPUs (AMD EPYC, Intel Xeon)."]}